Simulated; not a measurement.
{"material": "Si₀.₂₁₈₇₅Ge₀.₇₈₁₂₅/Si₀.₉₀₆₂₅Sn₀.₀₉₃₇₅ on Si₀.₅Ge₀.₅(001)", "family": "junctions of silicon, germanium and tin", "design": {"substrate": "Si0.5Ge0.5", "face": "001", "first": "Si0.21875Ge0.78125", "second": "Si0.90625Sn0.09375"}, "junction": "Si₀.₂₁₈₇₅Ge₀.₇₈₁₂₅/Si₀.₉₀₆₂₅Sn₀.₀₉₃₇₅ on Si₀.₅Ge₀.₅(001)", "substrate": "Si0.5Ge0.5", "face": "001", "method": "VASP 6.6.1. Each layer is strained to the substrate's lattice and relaxed in r²SCAN+rVV10. Its band edges are HSE06's, plus the shift that spin–orbit coupling gives the valence edge in r²SCAN. A superlattice of the two, relaxed in r²SCAN, lines them up. An alloy's conduction edge is the centre of its lowest unfolded valley. In both layers, high levels have a lower weight in that centre, which falls to nothing between 1.2 and 1.6 eV above the mean energy of the lower half of the valley's weight. In both layers, the small cell gives only each valley's mean over its equivalent points, which is split as the same strain splits it in the parent crystals, by their HSE06 runs. A parent with no gap, or with no run under this sign of strain, takes a similar crystal's splitting. In group IV, X keeps the small cell's own splitting. An alloy's valence edge comes from the centre of its cell's three top levels, split again by the standard three-band formula, with its parents' calculated splitting under this strain and the cell's own strength of spin–orbit coupling.", "check_against_measurements": {"summary": "Against 19 measured junctions on (001), the barrier for holes missed by 0.10 eV on average, which passed narrowly. Most were measured by only one laboratory each, 17 have pure silicon as one side, and only three differ in tin, by up to 10%. The four barriers for electrons all join silicon to alloys with at most 35% germanium, so those in germanium-rich or tin alloys are unchecked, as are junctions of germanium with its tin alloys, the (110) face and the gaps.", "properties": {"barrier for holes": {"bar": "met", "least_change_taken_as_resolved": "0.2 eV"}, "barrier for electrons": {"bar": "missed, with only four measured junctions against the six needed, though those were 0.05 eV off on average", "least_change_taken_as_resolved": "0.2 eV"}}}, "limits": "The atoms are at rest and the interfaces abrupt. Each layer is taken as coherent and uniform, whether or not it could be grown so. This method's gaps are mostly too small, by up to about 0.3 eV in cubic III–V compounds, 0.5 in cubic II–VI ones and 0.9 in ZnO, so it can close a narrow gap that is really open. Against the centre of the top levels in cells of 256 atoms, in r²SCAN without spin–orbit coupling, an alloy's valence edge was mostly within 0.04 eV, but up to 0.12 too low in alloys of very unlike anions, whose highest, partly localised level lay up to 0.18 above it. The small cell also mixes the valleys, so the conduction edge can lie 0.3 eV or more above the cell's lowest level, and is then uncertain by about 0.1. The check against measurements was made without the lower weight of high levels or the parents' splitting of the valleys, so it doesn't test those steps.", "definition": "A barrier is the step in energy that a carrier meets in passing from the first layer into the second, as the mean of the superlattice's two interfaces. For electrons it is the second layer's conduction edge less the first's, and for holes the first layer's valence edge less the second's.", "barriers_eV": {"HSE06": {"electrons": -0.344, "holes": null}, "HSE06 with spin–orbit coupling": {"electrons": -0.344, "holes": null}}, "alignment_as_calculated": null, "first_layer": {"material": "Si0.21875Ge0.78125", "cell": "one special quasirandom structure of 32 atoms", "unstrained_a_by_Vegards_law_A": 5.602, "mean_strain_in_plane_percent": -1.09, "strain_along_growth_axis_percent": 0.66, "mean_tensile_stress_in_plane_GPa": -1.6, "mean_bond_lengths_A": {"Ge–Ge": 2.431, "Si–Ge": 2.391, "Si–Si": 2.36}, "band_gap_eV": {"HSE06": 0.897, "HSE06 with spin–orbit coupling": 0.817}, "HSE06_valleys_above_conduction_edge_eV": {"Δ": [0.0, 0.0, 0.19], "X": [0.15, 0.15, 0.25], "L": [0.17, 0.17, 0.17, 0.17], "Γ": [0.79]}, "splitting_of_top_two_valence_bands_from_its_parents_under_this_strain_eV": 0.082, "small_cells_own_highest_level_above_the_valence_edge_eV": -0.001, "structure_before_relaxing": {"cell_A": [[7.836, 0.0, 0.0], [0.0, 7.836, 0.0], [0.0, 0.0, 11.32]], "symbols": ["Ge", "Si", "Ge", "Si", "Ge", "Si", "Ge", "Si", "Ge", "Ge", "Si", "Ge", "Ge", "Ge", "Ge", "Ge", "Si", "Si", "Ge", "Ge", "Ge", "Ge", "Ge", "Ge", "Ge", "Ge", "Ge", "Ge", "Ge", "Ge", "Ge", "Ge"], "positions_A": [[0.0, 0.0, 0.707], [1.959, 0.0, 2.122], [1.959, 1.959, 3.537], [0.0, 1.959, 4.952], [0.0, 0.0, 6.367], [1.959, 0.0, 7.782], [1.959, 1.959, 9.197], [0.0, 1.959, 10.612], [0.0, 3.918, 0.707], [1.959, 3.918, 2.122], [1.959, 5.877, 3.537], [0.0, 5.877, 4.952], [0.0, 3.918, 6.367], [1.959, 3.918, 7.782], [1.959, 5.877, 9.197], [0.0, 5.877, 10.612], [3.918, 0.0, 0.707], [5.877, 0.0, 2.122], [5.877, 1.959, 3.537], [3.918, 1.959, 4.952], [3.918, 0.0, 6.367], [5.877, 0.0, 7.782], [5.877, 1.959, 9.197], [3.918, 1.959, 10.612], [3.918, 3.918, 0.707], [5.877, 3.918, 2.122], [5.877, 5.877, 3.537], [3.918, 5.877, 4.952], [3.918, 3.918, 6.367], [5.877, 3.918, 7.782], [5.877, 5.877, 9.197], [3.918, 5.877, 10.612]]}, "structure_after_relaxing": {"cell_A": [[7.836, 0.0, 0.0], [0.0, 7.836, 0.0], [0.0, 0.0, 11.277]], "symbols": ["Ge", "Si", "Ge", "Si", "Ge", "Si", "Ge", "Si", "Ge", "Ge", "Si", "Ge", "Ge", "Ge", "Ge", "Ge", "Si", "Si", "Ge", "Ge", "Ge", "Ge", "Ge", "Ge", "Ge", "Ge", "Ge", "Ge", "Ge", "Ge", "Ge", "Ge"], "positions_A": [[0.004, 0.022, 0.733], [1.976, -0.016, 2.115], [1.936, 1.928, 3.519], [0.005, 1.942, 4.922], [0.031, 0.023, 6.338], [1.951, 0.008, 7.753], [1.936, 1.924, 9.175], [0.009, 1.945, 10.585], [0.01, 3.895, 0.681], [1.951, 3.937, 2.138], [1.958, 5.908, 3.492], [0.029, 5.894, 4.899], [0.004, 3.896, 6.302], [1.954, 3.91, 7.758], [1.959, 5.911, 9.146], [0.004, 5.89, 10.578], [3.914, 0.001, 0.759], [5.86, 0.007, 2.093], [5.9, 1.922, 3.525], [3.914, 1.947, 4.928], [3.888, 0.001, 6.367], [5.886, 0.005, 7.748], [5.9, 1.951, 9.199], [3.909, 1.921, 10.607], [3.909, 3.917, 0.711], [5.886, 3.909, 2.114], [5.877, 5.911, 3.495], [3.888, 5.89, 4.905], [3.914, 3.919, 6.332], [5.881, 3.914, 7.753], [5.877, 5.885, 9.169], [3.913, 5.915, 10.601]]}}, "second_layer": {"material": "Si0.90625Sn0.09375", "cell": "one special quasirandom structure of 32 atoms", "unstrained_a_by_Vegards_law_A": 5.535, "mean_strain_in_plane_percent": 0.11, "strain_along_growth_axis_percent": -0.18, "mean_tensile_stress_in_plane_GPa": 0.3, "mean_bond_lengths_A": {"Si–Si": 2.37, "Si–Sn": 2.527, "Sn–Sn": 2.691}, "band_gap_eV": {"HSE06": 0.946, "HSE06 with spin–orbit coupling": 0.892}, "HSE06_valleys_above_conduction_edge_eV": {"Δ": [0.02, 0.02, 0.0], "X": [0.13, 0.15, 0.03], "L": [0.84, 0.84, 0.84, 0.84], "Γ": [1.87]}, "splitting_of_top_two_valence_bands_from_its_parents_under_this_strain_eV": 0.009, "small_cells_own_highest_level_above_the_valence_edge_eV": null, "structure_before_relaxing": {"cell_A": [[7.836, 0.0, 0.0], [0.0, 7.836, 0.0], [0.0, 0.0, 11.059]], "symbols": ["Si", "Si", "Si", "Si", "Si", "Si", "Si", "Si", "Si", "Si", "Si", "Si", "Si", "Si", "Si", "Si", "Si", "Si", "Si", "Si", "Si", "Si", "Sn", "Si", "Si", "Si", "Si", "Si", "Si", "Sn", "Si", "Sn"], "positions_A": [[0.0, 0.0, 0.691], [1.959, 0.0, 2.074], [1.959, 1.959, 3.456], [0.0, 1.959, 4.838], [0.0, 0.0, 6.221], [1.959, 0.0, 7.603], [1.959, 1.959, 8.985], [0.0, 1.959, 10.368], [0.0, 3.918, 0.691], [1.959, 3.918, 2.074], [1.959, 5.877, 3.456], [0.0, 5.877, 4.838], [0.0, 3.918, 6.221], [1.959, 3.918, 7.603], [1.959, 5.877, 8.985], [0.0, 5.877, 10.368], [3.918, 0.0, 0.691], [5.877, 0.0, 2.074], [5.877, 1.959, 3.456], [3.918, 1.959, 4.838], [3.918, 0.0, 6.221], [5.877, 0.0, 7.603], [5.877, 1.959, 8.985], [3.918, 1.959, 10.368], [3.918, 3.918, 0.691], [5.877, 3.918, 2.074], [5.877, 5.877, 3.456], [3.918, 5.877, 4.838], [3.918, 3.918, 6.221], [5.877, 3.918, 7.603], [5.877, 5.877, 8.985], [3.918, 5.877, 10.368]]}, "structure_after_relaxing": {"cell_A": [[7.836, 0.0, 0.0], [0.0, 7.836, 0.0], [0.0, 0.0, 11.05]], "symbols": ["Si", "Si", "Si", "Si", "Si", "Si", "Si", "Si", "Si", "Si", "Si", "Si", "Si", "Si", "Si", "Si", "Si", "Si", "Si", "Si", "Si", "Si", "Sn", "Si", "Si", "Si", "Si", "Si", "Si", "Sn", "Si", "Sn"], "positions_A": [[0.042, -0.009, 0.742], [1.942, -0.004, 2.128], [1.94, 1.938, 3.451], [0.02, 1.937, 4.801], [0.024, 0.001, 6.16], [1.94, 0.014, 7.571], [1.951, 1.955, 8.986], [0.132, 1.951, 10.485], [0.022, 3.94, 0.719], [1.941, 3.921, 2.128], [1.957, 5.895, 3.432], [0.036, 5.89, 4.782], [0.133, 3.908, 6.063], [1.935, 3.898, 7.564], [1.849, 5.875, 8.872], [0.033, 5.903, 10.377], [3.883, 0.091, 0.843], [5.897, 0.019, 2.103], [5.896, 1.959, 3.479], [3.896, 1.937, 4.806], [3.898, -0.023, 6.188], [5.9, -0.077, 7.469], [5.867, 1.852, 9.093], [3.772, 1.947, 10.497], [3.897, 3.832, 0.819], [5.895, 3.898, 2.101], [5.876, 5.875, 3.452], [3.879, 5.888, 4.784], [3.779, 3.926, 6.093], [5.892, 4.001, 7.472], [6.007, 6.001, 8.969], [3.904, 5.896, 10.374]]}}, "superlattice_before_relaxing": {"cell_A": [[7.836, 0.0, 0.0], [0.0, 7.836, 0.0], [0.0, 0.0, 33.491]], "symbols": ["Ge", "Si", "Ge", "Si", "Ge", "Si", "Ge", "Si", "Ge", "Ge", "Si", "Ge", "Ge", "Ge", "Ge", "Ge", "Si", "Si", "Ge", "Ge", "Ge", "Ge", "Ge", "Ge", "Ge", "Ge", "Ge", "Ge", "Ge", "Ge", "Ge", "Ge", "Ge", "Si", "Ge", "Si", "Ge", "Ge", "Si", "Ge", "Si", "Si", "Ge", "Ge", "Ge", "Ge", "Ge", "Ge", "Si", "Si", "Si", "Si", "Si", "Si", "Si", "Si", "Si", "Si", "Si", "Si", "Si", "Si", "Si", "Si", "Si", "Si", "Si", "Si", "Si", "Si", "Sn", "Si", "Si", "Si", "Si", "Si", "Si", "Sn", "Si", "Sn", "Si", "Si", "Si", "Si", "Si", "Si", "Si", "Si", "Si", "Si", "Si", "Si", "Si", "Si", "Si", "Si"], "positions_A": [[0.004, 0.022, 0.733], [1.976, 7.82, 2.115], [1.936, 1.928, 3.519], [0.005, 1.942, 4.922], [0.031, 0.023, 6.338], [1.951, 0.008, 7.753], [1.936, 1.924, 9.175], [0.009, 1.945, 10.585], [0.01, 3.895, 0.681], [1.951, 3.937, 2.138], [1.958, 5.908, 3.492], [0.029, 5.894, 4.899], [0.004, 3.896, 6.302], [1.954, 3.91, 7.758], [1.959, 5.911, 9.146], [0.004, 5.89, 10.578], [3.914, 0.001, 0.759], [5.86, 0.007, 2.093], [5.9, 1.922, 3.525], [3.914, 1.947, 4.928], [3.888, 0.001, 6.367], [5.886, 0.005, 7.748], [5.9, 1.951, 9.199], [3.909, 1.921, 10.607], [3.909, 3.917, 0.711], [5.886, 3.909, 2.114], [5.877, 5.911, 3.495], [3.888, 5.89, 4.905], [3.914, 3.919, 6.332], [5.881, 3.914, 7.753], [5.877, 5.885, 9.169], [3.913, 5.915, 10.601], [0.004, 0.022, 12.01], [1.976, 7.82, 13.392], [1.936, 1.928, 14.797], [0.005, 1.942, 16.199], [0.01, 3.895, 11.959], [1.951, 3.937, 13.415], [1.958, 5.908, 14.769], [0.029, 5.894, 16.177], [3.914, 0.001, 12.036], [5.86, 0.007, 13.371], [5.9, 1.922, 14.802], [3.914, 1.947, 16.206], [3.909, 3.917, 11.988], [5.886, 3.909, 13.391], [5.877, 5.911, 14.773], [3.888, 5.89, 16.183], [0.042, 7.827, 17.658], [1.942, 7.833, 19.044], [1.94, 1.938, 20.367], [0.02, 1.937, 21.717], [0.024, 0.001, 23.076], [1.94, 0.014, 24.487], [1.951, 1.955, 25.903], [0.132, 1.951, 27.401], [0.022, 3.94, 17.635], [1.941, 3.921, 19.044], [1.957, 5.895, 20.348], [0.036, 5.89, 21.698], [0.133, 3.908, 22.979], [1.935, 3.898, 24.48], [1.849, 5.875, 25.788], [0.033, 5.903, 27.293], [3.883, 0.091, 17.76], [5.897, 0.019, 19.02], [5.896, 1.959, 20.395], [3.896, 1.937, 21.722], [3.898, 7.813, 23.104], [5.9, 7.759, 24.385], [5.867, 1.852, 26.009], [3.772, 1.947, 27.413], [3.897, 3.832, 17.735], [5.895, 3.898, 19.017], [5.876, 5.875, 20.369], [3.879, 5.888, 21.7], [3.779, 3.926, 23.009], [5.892, 4.001, 24.388], [6.007, 6.001, 25.886], [3.904, 5.896, 27.29], [0.042, 7.827, 28.708], [1.942, 7.833, 30.094], [1.94, 1.938, 31.417], [0.02, 1.937, 32.767], [0.022, 3.94, 28.685], [1.941, 3.921, 30.094], [1.957, 5.895, 31.398], [0.036, 5.89, 32.748], [3.883, 0.091, 28.81], [5.897, 0.019, 30.07], [5.896, 1.959, 31.445], [3.896, 1.937, 32.772], [3.897, 3.832, 28.786], [5.895, 3.898, 30.067], [5.876, 5.875, 31.419], [3.879, 5.888, 32.75]]}, "superlattice_after_relaxing": {"cell_A": [[7.836, 0.0, 0.0], [0.0, 7.836, 0.0], [0.0, 0.0, 33.491]], "symbols": ["Ge", "Si", "Ge", "Si", "Ge", "Si", "Ge", "Si", "Ge", "Ge", "Si", "Ge", "Ge", "Ge", "Ge", "Ge", "Si", "Si", "Ge", "Ge", "Ge", "Ge", "Ge", "Ge", "Ge", "Ge", "Ge", "Ge", "Ge", "Ge", "Ge", "Ge", "Ge", "Si", "Ge", "Si", "Ge", "Ge", "Si", "Ge", "Si", "Si", "Ge", "Ge", "Ge", "Ge", "Ge", "Ge", "Si", "Si", "Si", "Si", "Si", "Si", "Si", "Si", "Si", "Si", "Si", "Si", "Si", "Si", "Si", "Si", "Si", "Si", "Si", "Si", "Si", "Si", "Sn", "Si", "Si", "Si", "Si", "Si", "Si", "Sn", "Si", "Sn", "Si", "Si", "Si", "Si", "Si", "Si", "Si", "Si", "Si", "Si", "Si", "Si", "Si", "Si", "Si", "Si"], "positions_A": [[-0.004, -0.012, 0.692], [1.984, 7.812, 2.065], [1.936, 1.929, 3.473], [0.009, 1.942, 4.899], [0.034, 0.025, 6.328], [1.949, 0.01, 7.76], [1.934, 1.921, 9.194], [0.011, 1.942, 10.616], [-0.011, 3.935, 0.656], [1.961, 3.948, 2.087], [1.97, 5.911, 3.463], [0.032, 5.897, 4.874], [0.005, 3.896, 6.29], [1.952, 3.907, 7.765], [1.958, 5.913, 9.16], [0.008, 5.891, 10.609], [3.921, 0.006, 0.681], [5.851, 0.005, 2.056], [5.9, 1.918, 3.499], [3.909, 1.946, 4.907], [3.885, 0.006, 6.367], [5.888, 0.007, 7.754], [5.902, 1.95, 9.221], [3.906, 1.917, 10.639], [3.928, 3.915, 0.644], [5.875, 3.915, 2.099], [5.864, 5.92, 3.479], [3.884, 5.893, 4.904], [3.912, 3.914, 6.328], [5.883, 3.912, 7.759], [5.878, 5.886, 9.188], [3.91, 5.917, 10.63], [0.006, 0.023, 12.056], [1.976, 7.819, 13.455], [1.938, 1.924, 14.878], [-0.012, 1.946, 16.279], [0.016, 3.892, 11.996], [1.949, 3.934, 13.478], [1.955, 5.907, 14.841], [0.019, 5.886, 16.261], [3.912, -0.001, 12.083], [5.86, 0.006, 13.423], [5.9, 1.93, 14.85], [3.931, 1.953, 16.29], [3.902, 3.917, 12.027], [5.887, 3.907, 13.425], [5.882, 5.9, 14.821], [3.9, 5.878, 16.25], [-0.014, 7.857, 17.646], [1.961, 7.842, 18.945], [1.973, 1.927, 20.314], [0.026, 1.932, 21.653], [0.029, 0.007, 23.047], [1.937, 0.017, 24.474], [1.95, 1.957, 25.894], [0.14, 1.953, 27.404], [-0.002, 3.892, 17.635], [1.959, 3.905, 18.984], [1.954, 5.9, 20.28], [0.053, 5.89, 21.675], [0.141, 3.896, 22.945], [1.931, 3.894, 24.464], [1.845, 5.874, 25.773], [0.039, 5.905, 27.29], [3.933, -0.011, 17.654], [5.875, -0.011, 19.019], [5.865, 1.957, 20.36], [3.894, 1.934, 21.714], [3.894, 7.809, 23.091], [5.904, 7.76, 24.369], [5.868, 1.852, 26.008], [3.764, 1.946, 27.414], [3.921, 3.923, 17.656], [5.878, 3.92, 19.005], [5.881, 5.869, 20.38], [3.864, 5.889, 21.672], [3.773, 3.929, 22.993], [5.897, 3.999, 24.368], [6.01, 6.002, 25.876], [3.9, 5.9, 27.285], [0.058, 7.826, 28.715], [1.936, 7.83, 30.15], [1.933, 1.964, 31.46], [-0.002, 1.956, 32.805], [0.027, 3.945, 28.691], [1.943, 3.932, 30.116], [1.963, 5.879, 31.472], [-0.02, 5.886, 32.758], [3.865, 0.093, 28.822], [5.899, 0.027, 30.047], [5.904, 1.952, 31.438], [3.92, 1.931, 32.771], [3.892, 3.833, 28.787], [5.893, 3.898, 30.063], [5.871, 5.89, 31.389], [3.936, 5.909, 32.786]]}, "notes_on_the_results": {"why_null": "Values of holes, small_cells_own_highest_level_above_the_valence_edge_eV and alignment_as_calculated that aren't known to be sound are left out."}, "run_times": ["r²SCAN+rVV10 relaxation of a strained layer in VASP, 2 runs (32 atoms): 1,490 to 1,822 s each on 16 vCPUs (AMD EPYC).", "r²SCAN and HSE06 levels of a strained layer in VASP, 2 runs (32 atoms): 703 to 3,134 s each on 16 vCPUs (AMD EPYC, Intel Xeon).", "r²SCAN levels of a strained layer, without and with spin–orbit coupling, in VASP, 2 runs (32 atoms): 215 to 1,109 s each on 16 vCPUs (AMD EPYC).", "r²SCAN relaxation of the superlattice in VASP (96 atoms): 890 s on 60 vCPUs (AMD EPYC)."]}